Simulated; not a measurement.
{"formula": "Zr2CoIrBi2", "space_group": "Pm", "property": "band gap", "method": {"name": "HSE06, without phonons or spin–orbit coupling, but for the values that name the coupling", "program": "dft", "known_error": "In our tests on eight compounds of Cr, Fe, Co or Ni without moments, HSE06's gap was always wider than the measured one, by 0.5 to 2.3 eV, about as much as it lay above plain r²SCAN's."}, "notes": ["In our tests on eight semiconductors of Ru or Ir, HSE06's gaps were 0.3 eV wider than measured on average, and r²SCAN's were the nearer in six.", "The change that spin–orbit coupling makes to the gap is from HSE06 made self-consistent with it.", "HSE06's band edges weren't searched for again with the coupling, so its gap with that may really be narrower.", "Coordinates of k are in the reciprocal axes of the conventional cell.", "The remaining notes are on the crystal's structure and ground state.", "r²SCAN puts the magnetic metals Cr, Fe and Co too low in energy beside many of their compounds, so one that has been made can seem unstable, most of all where that element is among its competing phases."], "caution": "The crystal's structure or ground state is in some doubt; see the notes after the results.", "values": {"band_gap_eV": 1.19, "gap_type": "indirect", "valence_top_at": "Γ", "conduction_bottom_at": "zone-boundary point k = (0.5, 0.5, −0.5)", "least_direct_gap_eV": 1.35, "least_direct_gap_at": "Γ", "band_gap_with_spin_orbit_eV": 1.04, "least_direct_gap_with_spin_orbit_eV": 1.2}, "structure": {"cell": {"a": 7.75, "b": 4.468, "c": 14.82, "beta": 99.89}, "sites": [["Zr", "1a", 0, 0, 0], ["Zr", "1a", 0.2449, 0, 0.7489], ["Zr", "1a", 0.4934, 0, 0.4922], ["Zr", "1a", 0.7517, 0, 0.2504], ["Zr", "1b", 0.2468, 0.5, 0.2509], ["Zr", "1b", 0.4946, 0.5, 0.9998], ["Zr", "1b", 0.7474, 0.5, 0.7481], ["Zr", "1b", 0.9971, 0.5, 0.492], ["Co", "1a", 0.0617, 0, 0.188], ["Co", "1a", 0.308, 0, 0.9374], ["Co", "1a", 0.8102, 0, 0.4324], ["Co", "1b", 0.3079, 0.5, 0.432], ["Ir", "1a", 0.5576, 0, 0.6834], ["Ir", "1b", 0.0587, 0.5, 0.6838], ["Ir", "1b", 0.5606, 0.5, 0.1872], ["Ir", "1b", 0.8104, 0.5, 0.9373], ["Bi", "1a", 0.1224, 0, 0.3718], ["Bi", "1a", 0.3618, 0, 0.1217], ["Bi", "1a", 0.6111, 0, 0.8751], ["Bi", "1a", 0.8684, 0, 0.614], ["Bi", "1b", 0.1324, 0.5, 0.8766], ["Bi", "1b", 0.3688, 0.5, 0.6146], ["Bi", "1b", 0.6246, 0.5, 0.3776], ["Bi", "1b", 0.8848, 0.5, 0.1286]], "relaxed_in": "r²SCAN", "starting_structure": "a calculated one from the Open Quantum Materials Database"}, "ground_state": {"method": "r²SCAN", "program": "dft", "energy_above_hull_meV_per_atom": 15, "band_gap_eV": 1.01, "band_gap_with_spin_orbit_eV": 0.86, "magnetic_order": "none"}, "notes_on_the_results": {"notes": ["The remaining notes are on the crystal's structure and ground state.", "The ground state's band edges weren't searched for again with spin–orbit coupling, so its gap with that may be too wide."]}, "run_times": {"this_property": ["HSE06 single point with band energies (24 atoms, 32 k-points, bands at 5 k-points): 74 s on 32 vCPUs (AMD EPYC).", "HSE06 single point with band energies (24 atoms, 8 k-points, bands at 1 k-point): 33 s on 16 vCPUs (Intel Xeon).", "HSE06+SOC single point with band energies (24 atoms, 8 k-points, bands at 1 k-point): 5.6 min on 32 vCPUs (Intel Xeon).", "Together these used 3.8 vCPU-hours."]}}